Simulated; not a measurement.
{"formula": "InSb", "space_group": "P6_3mc", "property": "infrared spectrum", "method": {"name": "r²SCAN+rVV10, from the harmonic vibrations at Γ and the Born charges, with the response to a field in r²SCAN", "program": "dft", "known_error": "In our tests of r²SCAN on 200 measured infrared and Raman lines of 41 crystals, half of the frequencies were within 1.6% and nine in ten within 7%, soft ones worst, but no intensity was compared with a measurement."}, "notes": ["By symmetry, the optical modes are 2E2, seen in Raman spectra alone; A1 + E1, seen in both Raman and infrared spectra; and 2B1, seen in neither.", "The lines are at their harmonic, transverse frequencies. Stability away from Γ wasn't calculated. Intensities are areas, averaged over directions and for a mole of the formula as it's written. A relative one has the largest as 100, and is null where symmetry forbids the line. Brackets give the direction of the field that is absorbed. Only the main shares of the kinetic energy are given. A line with no motion named may still stretch bonds.", "The remaining notes are on the crystal's structure and ground state.", "A real form can lie above another if it is made at high pressure or temperature. DFT can also misrank two forms, as r²SCAN puts rutile above anatase, and hcp Co above bcc.", "With spin–orbit coupling a gap in r²SCAN+rVV10 is usually too narrow, so it needn't be nearer the real one than the gap without."], "caution": "Some of these results are doubtful; see the notes after them.", "values": {"infrared_active_lines": 2, "strongest_line_cm-1": null}, "structure": {"cell": {"a": 4.598, "c": 7.575}, "sites": [["In", "2b", "1/3", "2/3", 0], ["Sb", "2b", "1/3", "2/3", 0.3738]], "relaxed_in": "r²SCAN+rVV10", "starting_structure": "a calculated one from the Materials Project"}, "ground_state": {"method": "r²SCAN+rVV10", "program": "dft", "energy_above_hull_meV_per_atom": 9, "magnetic_order": "none"}, "notes_on_the_results": {"notes": ["In r²SCAN+rVV10 the least direct gap is only 0.13 eV, which is too small for us to rely on the response to a field. So the spectrum's numbers are only as calculated, and none but the number of lines counts as a value.", "The Born charges, as means over directions and each element's atoms, are 2.21 for In and −2.21 for Sb.", "The highest longitudinal wave lies at 190 cm⁻¹.", "Spin–orbit coupling closes the gap in r²SCAN+rVV10, so these values, which leave it out, may be far off.", "The remaining notes are on the crystal's structure and ground state.", "The crystal lies 9 meV per atom above another structure of this formula, a measured one (COD 1538815) in space group F-43m.", "In r²SCAN+rVV10, a gap as narrow as this crystal's is often half the real one, or less."]}, "run_times": {"this_property": ["r²SCAN+rVV10 finite-difference Γ-point phonons with their ground state (4 atoms, 320 k-points): 27 s on 16 vCPUs (AMD EPYC).", "r²SCAN DFPT permittivity and Born charges with their ground state (4 atoms, 320 k-points, 3,240-point k-mesh for the field's response in a reduced basis): 4.2 min on 4 vCPUs (AMD EPYC).", "Together these used 24 vCPU-minutes."]}}